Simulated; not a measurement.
{"material": "amorphous As₁₃Se₅₆S₃₁", "nominal_atomic_percent": {"As": 13.0, "S": 31.0, "Se": 56.0}, "how_its_cells_were_made": "A learned potential (a NEP) cooled 6 melts of about 100 atoms (starting temperature 1200 K) at 0.7 K/ps, under 0.3 GPa, and another, PET-MAD, annealed them. VASP, in r²SCAN+rVV10 without spin, then relaxed each glass's atoms and volume at 0 K. The melts were cooled under a load, which was chosen to bring six trial glasses near their measured densities. So fast a quench leaves more disorder than a real glass has, and the composition may really crystallise or unmix.", "cell": "Number 2 of 6. One cell's values scatter about the glass's.", "atoms_in_the_cell": {"As": 14, "S": 31, "Se": 56}, "structure": {"method": "A learned potential's quench, last relaxed in r²SCAN+rVV10 by our DFT code.", "cubic_cell_side_angstrom": 14.348, "positions_angstrom": {"As": [[13.68, 11.42, 3.14], [8.16, 6.93, 11.93], [2.87, 13.65, 11.9], [4.46, 10.35, 10.86], [4.34, 5.7, 10.06], [0.45, 8.3, 3.14], [4.76, 3.39, 7.93], [1.48, 1.93, 13.95], [7.78, 11.31, 1.8], [8.05, 2.62, 8.79], [5.3, 10.04, 4.03], [1.46, 2.91, 2.62], [12.09, 10.34, 6.9], [13.92, 1.33, 4.78]], "S": [[8.03, 7.62, 8.41], [12.78, 11.96, 11.83], [1.46, 13.7, 10.03], [13.01, 3.22, 5.83], [4.27, 0.23, 5.76], [2.35, 10.89, 8.13], [3.06, 3.9, 9.32], [5.7, 4.67, 11.64], [5.4, 13.39, 1.47], [1.35, 12.58, 3.37], [9.88, 5.17, 7.38], [0.49, 5.05, 11.39], [10.21, 2.11, 1.34], [12.24, 13.2, 2.84], [10.33, 12.43, 14.25], [10.91, 12.15, 7.67], [6.0, 5.23, 8.49], [12.85, 7.1, 3.18], [7.71, 14.27, 4.61], [6.01, 11.73, 0.43], [9.25, 0.69, 8.81], [7.71, 2.91, 6.46], [11.03, 1.53, 8.21], [6.71, 13.01, 10.53], [7.68, 14.26, 11.79], [5.66, 6.5, 1.14], [3.08, 2.1, 1.26], [12.89, 9.41, 9.75], [4.59, 3.98, 13.19], [9.74, 8.53, 11.33], [1.69, 7.08, 5.98]], "Se": [[0.38, 8.9, 0.81], [11.96, 14.19, 4.79], [8.82, 6.94, 14.28], [8.66, 12.3, 5.04], [4.38, 11.28, 7.3], [3.92, 5.69, 0.1], [1.25, 13.92, 13.67], [3.62, 7.76, 6.82], [14.07, 1.85, 1.3], [0.96, 1.45, 10.34], [11.97, 7.56, 5.11], [1.98, 8.2, 10.12], [10.92, 9.71, 4.89], [12.72, 5.65, 11.61], [2.67, 11.73, 1.85], [11.91, 2.73, 9.87], [6.89, 0.61, 0.9], [9.01, 1.57, 5.34], [9.41, 5.14, 3.06], [12.99, 9.78, 11.97], [7.68, 11.02, 6.69], [10.62, 12.47, 12.07], [14.32, 7.79, 9.08], [8.52, 3.33, 12.44], [6.78, 10.9, 11.3], [1.93, 6.6, 11.98], [1.24, 10.29, 6.34], [9.51, 5.06, 11.18], [12.16, 5.3, 13.92], [13.83, 11.86, 6.22], [5.98, 5.24, 2.95], [0.31, 3.9, 7.12], [2.7, 1.62, 6.42], [2.05, 6.61, 2.38], [13.15, 1.4, 11.36], [4.91, 13.55, 7.62], [4.71, 8.3, 11.93], [1.83, 4.91, 5.57], [5.23, 7.83, 5.1], [11.14, 7.32, 0.07], [0.64, 4.91, 1.53], [11.24, 3.7, 2.42], [7.62, 3.71, 2.37], [10.33, 2.19, 13.45], [9.48, 10.4, 0.34], [7.21, 9.17, 2.78], [5.88, 1.73, 9.34], [10.09, 8.35, 9.17], [3.44, 9.6, 2.55], [3.07, 11.36, 12.59], [11.46, 6.3, 8.36], [9.13, 11.39, 8.63], [13.5, 10.96, 0.78], [6.25, 1.1, 13.06], [8.7, 6.81, 6.48], [0.72, 0.33, 6.62]]}}, "density": {"method": "The volume that VASP's r²SCAN+rVV10 gave after the learned potential's quench.", "known_error": "It was about 4% under the measured density in 32 chalcogenide glasses and films.", "g_per_cm3": 3.63}, "thermal_conductivity": {"method": "Calculated by the harmonic theory of Allen and Feldman, in r²SCAN+rVV10 without spin, by our plane-wave PAW DFT code. That relaxed the cell's atoms again at its volume, to 0.003 eV/Å, and found its force constants by perturbation theory, at 300 eV and Γ. They were interpolated to 4×4×4 wavevectors, with the long-ranged forces of the Born charges. A mode's diffusivity sums its couplings to the others by the heat flux, and we gave that sum's delta function a Gaussian's standard deviation of 0.41 meV, which is four spacings of the lower half of the modes. The modes have Bose–Einstein statistics, and the structure is frozen at every temperature. Anharmonicity, the long free paths of sound waves, any electrons' heat and a film's interfaces are left out.", "known_error": "It usually reads low, and it failed its check on changes. For about 35 chalcogenide glasses and films at room temperature, it gave a median of about 0.75 of the measured value, and 0.6 to 1.15 for eight in ten. Most bulk selenides read about 0.7, as did Ge₂Sb₂Te₅, the best-measured film, while one laboratory's films and two Te-rich glasses mostly read high. It followed the changes among bulk Ge–Ga–Se glasses, but among like tellurides it did worse than assuming none. Other temperatures are unchecked, and many such glasses soften or crystallise below 600 K.", "cautions": ["Some of these results are doubtful; see the notes after them."], "at_300_k_w_per_m_k": 0.129, "along_x_y_and_z_at_300_k_w_per_m_k": [0.135, 0.144, 0.109], "by_temperature_w_per_m_k": {"100 K": 0.12, "150 K": 0.125, "200 K": 0.128, "250 K": 0.129, "300 K": 0.129, "400 K": 0.13, "500 K": 0.13, "600 K": 0.131}, "notes_on_the_results": {"cautions": ["In this cell, some interpolated modes away from Γ are imaginary, and are left out."]}}, "dielectric_response": {"method": "Perturbation theory in r²SCAN+rVV10 by our DFT code, on one shifted k-point, with the ions' part from the harmonic modes at Γ. One soft mode can dominate that part in a cell.", "known_error": "These weren't checked against measurements, and defect levels in a quenched cell's gap can inflate them. In 99 chalcogenide cells the electronic constant was a median 6% above that of a method in VASP, and the static one 9%.", "electronic_dielectric_constant": 7.05, "static_dielectric_constant": 10.4, "mean_born_charges_e": {"As": 1.79, "S": -0.57, "Se": -0.13}}, "run_times": ["r²SCAN+rVV10 relaxation, perturbation theory with a field and Allen–Feldman sums in our DFT code (101 atoms): 986 s on 16 vCPUs (AMD EPYC)."]}